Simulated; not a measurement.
{"formula": "Sr2Au3Zn", "space_group": "Fmmm", "property": "optical response and colour of a metal", "method": {"name": "r²SCAN", "program": "dft", "known_error": "In our tests on 21 metals, its reflectance near 633 nm missed the measured one by 4 percentage points in the median, but by 19 to 28 in copper, TiN and AuAl₂, and in an earlier test by 38 in VN."}, "notes": ["The spectrum is that of independent particles, without local fields or spin–orbit coupling. The free electrons' damping isn't calculated, but taken as 0.1 eV. The transitions between bands are smeared by 0.1 eV, and their lifetimes, which would smooth peaks and dips, are left out.", "A reflectance is a flat surface's at normal incidence, and the colour is that of its mirror reflection in daylight. They and ε are means over polarisations. The film is free-standing and has that mean ε, and the sunlight is AM1.5G. The sphere is far smaller than the wavelength, and a value for a range is a mean over photon energy. The dip is the lowest clear local minimum from 390 to 750 nm, and its place is only rough.", "r²SCAN puts the filled d bands of Au too high, so any transitions from them begin too low, in a true metal by some tenths of an eV.", "The lowest plasmon is taken as the first energy at which ε₁ rises through zero with an ε₂ under 2, or under 5 if that zero is sharp. The strongest peak of energy loss can lie far higher. Over 8 eV ε₁ often grazes zero, so the plasmon can be many eV wide, and another zero could have counted. Its energy hasn't been tested against measurement."], "values": {"unscreened_plasma_energy_of_free_electrons_eV": 5.09, "least_unscreened_plasma_energy_over_polarisations_eV": 4.14, "polarisation_of_plasmon_and_onset": "along b", "lowest_plasmon_eV": 8.0, "interband_onset_eV": null, "reflectance_percent": {"450 nm": 50, "550 nm": 52, "633 nm": 48, "650 nm": 49}, "permittivity_at_633_nm": {"ε1": -6.3, "ε2": 13}, "dip_in_reflectance": {"wavelength_nm": 620, "reflectance_percent": 48}, "interband_ε2": {"0.5 eV": 34, "0.75 eV": 14, "1 eV": 8.1, "1.25 eV": 6.6, "1.5 eV": 13, "2 eV": 12, "3 eV": 5.5, "5 eV": 4.3}, "plasmonic_quality_−ε1/ε2_at_633_nm": 0.47, "colour_CIELAB": {"L*": 77, "a*": -4, "b*": 0, "C*": 4}, "sunlight_absorbed_by_an_opaque_piece_percent": 38, "daylight_through_a_10_nm_film_percent": 39, "width_of_hyperbolic_range_eV": 0.0, "absorption_of_a_small_sphere_in_water_um2_per_um3": {"400 to 700 nm": 26, "700 to 1350 nm": 13}, "mean_interband_ε2_from_800_to_2500_nm": 12}, "structure": {"cell": {"a": 8.078, "b": 9.311, "c": 16.083}, "sites": [["Sr", "8f", 0.25, 0.25, 0.25], ["Sr", "8g", 0.2442, 0, 0], ["Au", "8i", 0, 0, 0.1736], ["Au", "16m", 0, 0.2383, 0.4132], ["Zn", "8i", 0, 0, 0.3334]], "relaxed_in": "r²SCAN", "starting_structure": "a calculated one from the Alexandria database"}, "ground_state": {"method": "r²SCAN", "program": "dft", "energy_above_hull_meV_per_atom": 1, "magnetic_order": "none"}, "notes_on_the_results": {"notes": ["The free electrons' plasma energy is 5.09 eV (4.1 along a, 5.5 along b and 5.5 along c). The plasmon is given for light polarised along b, where the crystal conducts best. That polarisation's ε₁ first rises through zero at 4.17 eV, but with an ε₂ of 4.0 that is too damped to count as a plasmon. With such a loss a zero counts only if its width is under a fifth of its energy, and this one's width is 2.33 eV. The lowest zero that is sharp, or has little loss, is the plasmon at 8.00 eV.", "Up to 8 eV, the mean ε₂ of the transitions between bands has local peaks of 14 at 1.8 eV, 5.9 at 3.6 eV and 5.3 at 4.6 eV. For light polarised along b, the ε₂ of the transitions between bands is already over 1 at 0.3 eV, the lowest energy that is looked at, so no onset is given. A clear window, in which it stays under 1 just above the plasmon, is looked for only where the plasmon lies under 5 eV.", "At 633 nm, by axis, ε is 0.76 + 2.2i along a, −9.6 + 18i along b and −9.9 + 19i along c. Depending on the polarisation, it reflects 15% along a, 64% along b and 65% along c, a contrast of 50 points.", "Between 0.5 and 5 eV, a small sphere of it in water absorbs with its most prominent peak at 3.19 eV, where its cross-section for each volume is 79 μm² per μm³ and ε is −3.1 + 3.3i for the polarisation that absorbs most. The sphere's plasmon needs ε₁ near −3.5 and a small ε₂.", "From 1.90 eV to 4.18 eV, ε₁ is negative for one polarisation and positive for another, and that is the widest of several such stretches. But to count as hyperbolic it has to be larger in size than ε₂ in both, and no such range is 0.05 eV wide. Within that stretch it comes nearest at 2.21 eV, where ε is 3.4 + 4.0i along a, −11 + 13i along b and −11 + 13i along c."]}, "run_times": {"this_property": ["r²SCAN single point with independent-particle optics (12 atoms, 192 k-points, 48-point k-mesh for the optics, 196 bands, k·p interpolation between the k-points): 2.6 min on 4 vCPUs (AMD EPYC)."]}}